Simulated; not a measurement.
{"step": "Cu(hfac)(cod)* → Cu(hfac)* + cod*", "abbreviations": {"cod": "1,5-cyclooctadiene, C8H12", "hfac": "hexafluoroacetylacetonate, C5HO2F6"}, "face": "η₂-CuAl(001)", "about": "Part of a network of reactions for the thermal atomic layer deposition of CuAl on itself. The slab was cut from the crystal at rev-vdW-DF2's lattice (a = 12.064, b = 4.085, c = 6.914 Å), and is 11.3 Å thick, with its lowest 70% of atoms held and Al and Cu outermost. That cell is monoclinic, with β = 124.9°. In rev-vdW-DF2 it had the lowest surface energy of 43 endings of 6 low-index faces that aren't polar, each in its smallest cell, at chemical potentials midway between those of the film's equilibria with its two neighbouring solids. In rev-vdW-DF2's tests of this slab with Cl, CO and an adatom, a finer k-mesh than the energies' moved an energy of adsorption by up to 0.02 eV (1.6%), a wider cell (where the site was the same) by 0.01 eV (1.1%), and more held layers by 0.05 eV (3.6%), where the percentages are of those energies' mean size. The film is taken to be this form of the crystal, though it may grow in another, or be amorphous.", "method": "Plane-wave PAW DFT in our DFT code. rev-vdW-DF2 made the structures and vibrations, from starts that learned potentials proposed, and r²SCAN+rVV10, optB88-vdW and RPBE are single points on those structures. optB88-vdW is close kin to rev-vdW-DF2, so their agreement shows little, and RPBE has no dispersion, so it binds large fragments too weakly. A star marks what is adsorbed. Each fragment is alone in its cell on a clean face, where a film that grows is crowded and rough. Energies are electronic, with no zero-point energy unless they say so. The slab is Al72Cu66, with its lowest 96 atoms held, in a cell of 1.48 nm² by 30 Å, with a dipole correction. Its k-mesh is 2×2 shifted for structures and 3×3 shifted for energies, which are extrapolated from a Gaussian smearing of 0.2 eV. Each energy had a search for lower electronic states. rev-vdW-DF2's also tested for a magnet, and the other methods have spin only where it found one. Wavenumbers are with the slab held still, so by the reduced mass the stretch of a bond to one of its atoms is too low, by up to about half where that atom is much the lighter. Reactants and products are each at their lowest found, and apart, from runs that aren't among those timed here. For a metal complex that any cycle doses, a whole silane, H2, O2, O3 and N2O, that is only among the forms in which it lands from the gas. Free molecules and solids were relaxed in rev-vdW-DF2 too, in cells and meshes of their own, and each method has one cutoff for them and the slab. Atoms count as bonded within 1.22 times the sum of their covalent radii plus 0.1 Å, and hollows of different stacking aren't told apart.", "search": "The learned potential PET-MAD began 64 scans, and refined the lowest, which it also tried at 24 other places. Another learned potential climbed from 32 copies of the lowest tops. DFT tried 2 of the lowest paths, and a lower one may exist. Moves between sites and conformers are taken to be faster than the step. One calculator jumped between all these structures, which is the likely cause of any warning on its trajectory's energy.", "known_errors": ["Against 15 barriers of small molecules on Ru, Rh, Ir and NiAl, derived from measurements (three are those of functionals that match molecular beams, one of them RPBE), the mean absolute error was 0.41 eV (46% of the mean size) in rev-vdW-DF2, 0.50 (55%) in r²SCAN+rVV10, 0.35 (39%) in optB88-vdW and 0.16 (18%) in RPBE. On average rev-vdW-DF2 put the 7 from the gas 0.56 eV (77%) too low, the 5 splittings on the surface 0.29 eV (31%) too low and the 3 recombinations 0.28 eV (22%) too high. In rev-vdW-DF2, 29 differences between them of over 0.2 eV (0.87 on average) were 58% off, and 86% had the right sign. So rev-vdW-DF2 missed our pass mark (0.2 eV and 25%, with differences under 50% off and 85% right in sign). RPBE met it. Trends between faces are barely tested. No measured case had a halogen, a precursor or a large ligand, or was on Mo or a silicide.", "In all 26 whole reactions that were checked against tabulated enthalpies (of metal halides, carbonyls and RuO₄), all four methods put the way from the gaseous precursor to the film too far uphill, by a mean 1.6 to 1.9 eV a molecule (47% to 57% of the mean size). Their spread doesn't show this error, and how it's shared among the steps is unknown.", "A random 162 steps were searched again on PET-MAD alone, about three times as hard and from another seed. In rev-vdW-DF2 its top was over 0.1 eV lower (about 14% of a typical barrier) in 24, and that much higher in 11. Only 10 of the lower ones were converged saddles that lead to the products, and those were at most 0.5 eV lower.", "As a test of the program alone, VASP made r²SCAN+rVV10 single points on the same structures for 1099 steps of smaller fragments without spin. Its barriers differed from our DFT code's by a mean 0.004 eV (0.6% of their mean size), and by at most 0.03."], "outcome": "The top is a saddle that was converged on DFT's forces, with a negative curvature along its mode. DFT relaxations from its two sides gave the structures before and after it. Those could stop at 0.05 eV/Å, so either may be a shelf and no true minimum.", "top_above_the_reactants_eV": {"rev-vdW-DF2": 0.47, "r²SCAN+rVV10": 0.67, "optB88-vdW": 0.43, "RPBE": 0.52, "range": "0.24 eV, 46% of their mean size (0.24 eV without RPBE)"}, "top_above_the_free_molecule_eV": {"rev-vdW-DF2": -2.79, "r²SCAN+rVV10": -2.88, "optB88-vdW": -3.19, "RPBE": -0.61, "range": "2.58 eV, 109% of their mean size (0.40 eV without RPBE)", "signs": "agree"}, "reaction_energy_eV": {"rev-vdW-DF2": -0.75, "r²SCAN+rVV10": -0.55, "optB88-vdW": -0.78, "RPBE": -0.61, "range": "0.23 eV, 34% of their mean size (0.23 eV without RPBE)", "signs": "agree"}, "rates": {"about": "By transition-state theory, at kT/h over the highest in free energy of the top and the two sides, with no tunnelling, diffusion or count of equivalent paths. Where two fragments meet, a constant is per site, and is to be multiplied by both coverages. The adsorbate's atoms vibrate harmonically on a rigid slab, with imaginary modes and those under 50 cm⁻¹ raised to that, which understates the entropy of what is loosely bound.", "°C": [200, 300, 400], "forward": {"rev-vdW-DF2_zero_point_change_to_the_top_eV": -0.05, "rev-vdW-DF2_prefactor_over_the_top_at_300_°C_per_s": "3.2e+13", "log10_rate_constant_per_s": {"rev-vdW-DF2": [9.0, 9.8, 10.4], "r²SCAN+rVV10": [6.8, 8.0, 8.9], "optB88-vdW": [9.4, 10.2, 10.7], "RPBE": [8.5, 9.4, 10.0], "range": [2.6, 2.2, 1.8], "range_without_RPBE": [2.6, 2.2, 1.8]}}, "backward": {"rev-vdW-DF2_zero_point_change_to_the_top_eV": 0.01, "rev-vdW-DF2_prefactor_over_the_top_at_300_°C_per_s": "9.5e+13", "log10_rate_constant_per_s": {"rev-vdW-DF2": [0.8, 3.1, 4.8], "r²SCAN+rVV10": [0.8, 3.2, 4.8], "optB88-vdW": [0.9, 3.3, 4.9], "RPBE": [1.8, 4.0, 5.5], "range": [1.0, 0.9, 0.7], "range_without_RPBE": [0.1, 0.2, 0.1]}}, "from_the_gas": {"about": "Of an ideal gas that is trapped at every collision, and then either leaves or takes this step, on 15 sites a nm².", "collisions_per_site_and_s_at_10_Pa": [4100.0, 3800.0, 3500.0], "log10_chance_per_collision": {"rev-vdW-DF2": [0.0, 0.0, 0.0], "r²SCAN+rVV10": [0.0, 0.0, 0.0], "optB88-vdW": [0.0, 0.0, 0.0], "RPBE": [-0.1, -0.8, -1.4], "range": [0.1, 0.8, 1.4], "range_without_RPBE": [0.0, 0.0, 0.0]}}}, "in_rev-vdW-DF2": {"apart": {"Cu(hfac)(cod)*": "Cu to 1 Al; O to 1 Al (×2); C to 1 Al", "Cu(hfac)*": "Cu to 3 Al and 2 Cu; O to 1 Al (×2); C to 1 Al", "cod*": "C to 1 Al (×2)"}, "along_the_path": {"before": {"eV_against_the_top_on_the_structures_mesh": -0.89, "parting_Cu1–C12_Å": 2.32, "bonded": "Cu to 3 Al and 2 Cu; O to 1 Al (×2); C to 1 Al"}, "top": {"eV_against_the_top_on_the_structures_mesh": 0.0, "parting_Cu1–C12_Å": 3.6, "bonded": "Cu to 2 Al and 2 Cu; O to 1 Al (×2); C to 1 Al"}, "after": {"eV_against_the_top_on_the_structures_mesh": -0.49, "parting_Cu1–C12_Å": 4.29, "bonded": "Cu to 3 Al and 2 Cu; O to 1 Al (×2); C to 1 Al"}}, "at_the_top": {"bonds_to_the_slab_Å": {"Cu1–Al(s)": [2.33, 2.5], "Cu1–Cu(s)": [2.53, 2.81], "O22–Al(s)": [1.83], "C26–Al(s)": [2.16], "O27–Al(s)": [1.76]}, "own_bonds_Å": {"C2–C4": 1.35, "C4–C6": 1.51, "C6–C9": 1.54, "C9–C12": 1.5, "C12–C14": 1.34, "C14–C16": 1.51, "C2–C19": 1.5, "C16–C19": 1.54, "Cu1–O22": 2.06, "O22–C23": 1.36, "C23–C24": 1.35, "C24–C26": 1.49, "C26–O27": 1.4, "C26–C28": 1.53, "C28–F29": 1.38, "C28–F30": 1.36, "C28–F31": 1.36, "C23–C32": 1.51, "C32–F33": 1.35, "C32–F34": 1.37, "C32–F35": 1.36}, "bader_charge_e": -2.64, "bader_charges_e": {"Cu1": -0.18, "C2": -0.14, "C4": -0.05, "C6": 0.05, "C9": 0.04, "C12": -0.06, "C14": -0.05, "C16": 0.06, "C19": 0.04, "O22": -1.34, "C23": 0.55, "C24": -0.02, "C26": 0.1, "O27": -1.31, "C28": 1.66, "F29": -0.67, "F30": -0.62, "F31": -0.64, "C32": 1.7, "F33": -0.63, "F34": -0.64, "F35": -0.62}, "work_function_eV": {"clean": 4.1, "with_it": 4.29}, "d_band_centre_of_the_bonded_atoms_when_clean_eV": -3.82, "largest_move_of_a_slab_atom_Å": 0.41, "wavenumbers_cm-1": "57i 28 37 40 45 49 50 59 61 67 73 75 97 98 125 149 153 155 192 206 228 231 248 258 267 284 298 306 330 338 360 376 449 458 477 495 502 510 550 602 612 633 652 665 682 708 713 716 782 782 814 825 842 879 879 897 952 965 983 988 995 1002 1008 1016 1042 1059 1066 1086 1103 1129 1139 1166 1171 1200 1231 1244 1256 1262 1300 1305 1318 1335 1347 1383 1386 1394 1399 1435 1470 1615 1617 1653 2739 2836 2912 2915 2956 2958 2962 2986 3004 3013 3020 3027 3096", "structure_Å": "Cu1 0.00 0.00 1.18; C2 -4.99 -2.25 2.65; H3 -5.51 -2.95 1.97; C4 -3.77 -2.64 3.08; H5 -3.39 -3.57 2.63; C6 -2.86 -2.03 4.12; H7 -2.12 -2.80 4.39; H8 -3.43 -1.82 5.03; C9 -2.09 -0.77 3.69; H10 -1.44 -1.04 2.82; H11 -1.37 -0.52 4.50; C12 -2.84 0.46 3.33; H13 -2.21 1.26 2.92; C14 -4.15 0.77 3.47; H15 -4.44 1.77 3.13; C16 -5.27 -0.06 4.04; H17 -6.09 0.62 4.32; H18 -4.97 -0.56 4.97; C19 -5.86 -1.10 3.07; H20 -6.78 -1.52 3.50; H21 -6.19 -0.57 2.15; O22 0.65 1.83 1.87; C23 0.86 2.81 2.78; C24 0.22 4.00 2.86; H25 0.60 4.69 3.61; C26 -0.98 4.44 2.10; O27 -1.82 3.37 1.75; C28 -1.77 5.40 2.99; F29 -2.90 5.90 2.37; F30 -2.22 4.82 4.14; F31 -1.03 6.48 3.36; C32 1.96 2.45 3.75; F33 2.20 3.41 4.67; F34 3.15 2.21 3.11; F35 1.66 1.30 4.42; Cu(s) -1.09 1.05 -1.20; Cu(s) 1.05 -0.40 -1.09; Al(s) -1.31 -1.30 -0.25; Al(s) 1.18 1.93 0.12; Al(s) -0.30 5.47 0.33; Al(s) -2.34 2.81 0.17"}}, "notes": ["Cu(hfac)(cod)* is taken as it lands from the gas, with no full bond from its Cu to the slab. A form with one may be much lower, and may be the one in which it lands on another face.", "Whatever has over nine atoms other than H is in a wider cell than the rest. Each energy is taken against its own cell's clean slab."], "doubts": ["Some of these results are doubtful; see the notes after them."], "notes_on_the_results": {"doubts": ["On PET-MAD the molecule broke as it landed in 25 of 112 tries, so it probably also has a faster way to split than this one."]}, "run_times": ["a search for a fragment's poses with the learned potential PET-MAD (173 atoms): 3,323 s on 16 vCPUs (Intel Xeon).", "a search for a step's saddles with the learned potential PET-MAD (173 atoms): 3,603 s on 16 vCPUs (Intel Xeon).", "rev-vdW-DF2 search for a saddle and its ends in our DFT code, with the learned potential PET-MAD choosing the steps, 2 runs (173 atoms): 1,304 to 1,857 s each on 16 vCPUs (AMD EPYC, Intel Xeon).", "rev-vdW-DF2 relaxation of a slab in our DFT code (138 atoms): 83 s on 16 vCPUs (AMD EPYC).", "rev-vdW-DF2 single point on a slab in our DFT code, with a search for lower electronic states, 3 runs (138 to 173 atoms): 58 to 1,602 s each on 16 vCPUs (AMD EPYC, Intel Xeon).", "r²SCAN+rVV10 single point on a slab in our DFT code, with a search for lower electronic states, 2 runs (138 to 173 atoms): 311 to 787 s each on 16 vCPUs (AMD EPYC, Intel Xeon).", "optB88-vdW single point on a slab in our DFT code, with a search for lower electronic states, 2 runs (138 to 173 atoms): 98 to 238 s each on 16 vCPUs (AMD EPYC, Intel Xeon).", "RPBE single point on a slab in our DFT code, with a search for lower electronic states, 2 runs (138 to 173 atoms): 139 to 166 s each on 16 vCPUs (Intel Xeon).", "searches for saddles and their ends with a learned potential, and not DFT (173 atoms): 61 s on one shared H100.", "rev-vdW-DF2 force constants of an adsorbate by finite differences in our DFT code, 6 runs (173 atoms): 824 to 2,471 s each on 16 vCPUs (AMD EPYC, Intel Xeon)."]}